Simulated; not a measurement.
{"formula": "Co2PdSi2", "space_group": "P4/mbm", "property": "relaxed structure and formation energy", "method": {"name": "r²SCAN", "program": "dft", "known_error": "On magnetic metals in our tests, it missed measured formation enthalpies by 0.08 eV per atom and volumes by 2% on average. Its competing phases and elements may have used any of our builds. Put on one zero, their energies agreed within 0.13 meV per atom in nine of ten, but about one magnetic run in fifty ended in another state."}, "notes": ["A learned potential took the relaxation's first steps, and DFT finished it. No distortion of lower symmetry was looked for, except any that an order of spins or orbitals brings, so the crystal may be unstable against one.", "The hull is built from a list of measured and predicted phases of these elements, in the same method. Most of those were relaxed by a learned potential and then loosely by DFT, which in a few left the potential's cell as it was.", "In our tests the cohesive energies of 22 transition metals missed by 0.4 eV per atom on average, and a compound carries its elements' errors in proportion.", "The states at the Fermi level are averaged over about 0.1 eV.", "Our list of phases has no other structure of this formula, so none was compared.", "r²SCAN puts the magnetic metals Cr, Fe and Co too low in energy beside many of their compounds, so one that has been made can seem unstable, most of all where that element is among its competing phases. In our tests, the formation energies of CoSb, Co₂P, Zr₂Co, HfCo₂, FeGe, FeSi and Cr₃Si lay about 0.1 to 0.2 eV per atom above measured ones, but those of Pt's alloys with Cr or Fe (CrPt₃, FePt, FePt₃ and Fe₃Pt) lay about as far below."], "caution": "Some of these results are doubtful; see the notes after them.", "values": {"formation_energy_eV_per_atom": -0.411, "energy_above_hull_meV_per_atom": 82, "cohesive_energy_eV_per_atom": 4.99, "band_gap_eV": 0.0, "states_at_fermi_level_per_eV_per_atom": 0.47, "unenhanced_sommerfeld_coefficient_mJ_per_K2_per_mol_of_atoms": 1.11, "density_g_per_cm3": 8.06, "volume_Å3_per_atom": 11.55, "magnetic_order": "antiferromagnetic", "kind_of_order_is_decided_in_this_method": false, "net_moment_μB_per_formula_unit": 0.0, "dimensions_of_bonding": 3, "is_polar": false, "nearest_neighbours_Å": {"Co–Si": 2.34, "Pd–Si": 2.52}, "neighbours": {"Co": "6 Si (4 at 2.34 and 2 at 2.35 Å), 3 Co (2 at 2.65 and 1 at 2.67 Å) and 4 Pd at 2.87 Å", "Pd": "4 Si at 2.52 Å, 2 Pd at 2.65 Å and 8 Co at 2.87 Å", "Si": "6 Co (4 at 2.34 and 2 at 2.35 Å), 2 Pd at 2.52 Å and 2 Si at 2.65 Å"}, "lowest_mixture_of_other_formulas": [{"formula": "CoSi", "space_group": "P2_13", "share_of_atoms": 0.5, "formation_energy_eV_per_atom": -0.479, "structure_is_from": "the Materials Project"}, {"formula": "Pd2Si", "space_group": "P-62m", "share_of_atoms": 0.3, "formation_energy_eV_per_atom": -0.683, "structure_is_from": "the Materials Project"}, {"formula": "Co3Si", "space_group": "Fm-3m", "share_of_atoms": 0.2, "formation_energy_eV_per_atom": -0.24, "structure_is_by_analogy": true}], "energy_above_that_mixture_meV_per_atom": 82}, "structure": {"cell": {"a": 6.607, "c": 2.646}, "sites": [["Co", "4g", 0.1429, 0.6429, 0], ["Pd", "2b", 0, 0, 0.5], ["Si", "4h", 0.3507, 0.8507, 0.5]], "relaxed_in": "r²SCAN", "before_relaxation": {"source": "a calculated one from the Alexandria database", "space_group": "P4/mbm", "cell": {"a": 6.677, "c": 2.665}, "sites": [["Co", "4g", 0.142, 0.642, 0], ["Pd", "2b", 0, 0, 0.5], ["Si", "4h", 0.3491, 0.8491, 0.5]]}}, "notes_on_the_results": {"notes": ["The formation energy is relative to ferromagnetic fcc Co (lower in r²SCAN than its usual form), fcc Pd (ferromagnetic in r²SCAN, unlike the real metal; the moments lower that metal by about 10 meV per Pd atom) and diamond Si.", "The magnetic order is undecided, since the lowest states are too close to rank with confidence. DFT often gives a metal weak moments that the real one lacks, so this one's may not be real."]}, "run_times": {"relaxation_and_ground_state": ["The learned potential PET-OMat, first guess at the structure, which DFT may not use (10 atoms): 12 s on 4 vCPUs (AMD EPYC).", "r²SCAN single point, 12 runs: from 11 s (10 atoms, 320 k-points, light settings) to 97 s (20 atoms, 144 k-points, spin-polarised, light settings) on 4 vCPUs (Intel Xeon), summing to 7.6 min.", "r²SCAN single point, 7 runs (spin-polarised): from 13 s (20 atoms, 160 k-points, light settings) to 43 s (20 atoms, 144 k-points, light settings) on 16 vCPUs, summing to 2.4 min.", "r²SCAN relaxation, 6 runs (spin-polarised): from 7 s (10 atoms, 350 k-points, 5 steps) to 79 s (20 atoms, 396 k-points, 5 steps) on 16 vCPUs, summing to 2.5 min.", "r²SCAN single point with band energies (10 atoms, 792 k-points, bands at 310 k-points, spin-polarised): 27 s on 16 vCPUs (Intel Xeon).", "Together these used 1.9 vCPU-hours."]}}